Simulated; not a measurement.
{"material": "amorphous SiO₂/largely crystalline HfO₂ with an oxide layer of 50% Hg and 50% Mo", "family": "dipole layers between amorphous silica and largely crystalline hafnia", "design": {"dopant": "Mo", "codopant": "Hg", "share": 50}, "added_cations_1e14_per_cm2": {"Hg": 3.63, "Mo": 3.63}, "method": "Learned potentials made this structure. NEP89 quenched the two films, and PET-MAD relaxed them, and then, with every mass set to 25 u, melted the middle of the stack at 5000 K, held it at 3200 K for 4.5 ps, cooled it to 1400 K in 9 ps and then to 100 K, and relaxed it. r²SCAN at 500 eV (PAW, Γ point, dipole correction) then relaxed it for up to 12 steps, towards 0.12 eV/Å. Atoms tagged 0 stayed where the potentials put them, and those tagged 2 moved as one body. The undoped stacks' and crystalline oxides' values were calculated beforehand in the DFT code, with the same PAW files. A threshold shift is the vacuum step of a blank, which is the same stack with a layer of HfO₂, less this stack's.", "check_against_measurements": "This method missed its check: for six elements, differences between mean shifts were 0.32 V off, where 0.25 was allowed and predicting no change gives 0.44. That supports a large change's direction, and not its size. The other quantities are unchecked. No measured shift was compared for Hg. No measured shift was compared for Mo.", "limits": "There is no silicon channel, gate metal or fixed charge, and the layer was put at the interface by hand. The potentials have no explicit long-range electrostatics. PET-MAD's energies favour large dipoles more than r²SCAN's do, so it probably exaggerates differences between layers. The slab's free faces can set its gap. The melt's height is fixed by an assumed volume for each oxide, which the added thickness mostly repeats.", "note": "This is one small glass. Its step scatters from glass to glass by 0.6 to 1.2 V, depending on the layer, so only the mean of many is a prediction. A state's shares are as the DFT code divides it among the atoms, and another division would give other shares.", "zero_of_the_shifts": "The blank only adds HfO₂ to HfO₂, which should shift nothing, yet its vacuum step lies 0.26 ± 0.05 V from that of the stack with no layer, for an unknown cause. So the zero of these shifts is unsure by about that much, and those from the blank were mostly more negative than the measured ones.", "threshold_shift_of_all_cells_V": {"mean": -0.669, "standard_error": 0.073, "cells": 98, "mean_from_the_stack_with_no_layer": -0.416}, "r2SCAN": {"vacuum_step_hafnia_less_silica_eV": 0.201, "slab_gap_eV": 0.937, "highest_filled_state_shares": {"Si": 0.0, "O": 0.96, "Hf": 0.04, "Mo": 0.0, "Hg": 0.0}, "lowest_empty_state_shares": {"Si": 0.02, "O": 0.44, "Hf": 0.02, "Mo": 0.17, "Hg": 0.34}, "threshold_shift_V": -1.996, "largest_force_left_eV_per_angstrom": 1.229, "dopants": {"Hg": {"effective_coordination_number": 2.75, "oxygen_bond_angstrom": 2.123, "share_of_its_oxygens_on_Si": 0.55, "share_of_its_oxygens_on_Hf": 0.36}, "Mo": {"effective_coordination_number": 4.19, "oxygen_bond_angstrom": 1.797, "share_of_its_oxygens_on_Si": 0.24, "share_of_its_oxygens_on_Hf": 0.53}}, "Si_O_Si_bridges": 43, "oxygens_on_one_Si": 10, "O_O_bonds": 0}, "structure_from_the_learned_potentials": {"cell_angstrom": [10.5, 10.5, 30.0], "elements": "Si O O Si O O Si O O O O O O O O O O O Si Si O Si O O O O Si Si O O Si O O Si Si O Si O Si Si O O O O Si Si O O O O O O O Si Si O O O Si Si Si O O Si O O O Si O O O Si O O O O Hf O O O O Hf O O O O Hf O O O O O O Hf O Hf O O Hf O O O O Hf Hf Hf Hf Hf O Hf Hf Hf Hf O Hf Hf Hf O Hf O O O O Hf O Hf O O O O O O O O O O Hf O O Hf O Hf O O O Mo O O O Hg Mo Mo Hg O O O O Mo O O O O O O O Hg Hg O", "tags": "001001101000110110010000100110111011001001111000011011011100100101110101111211211112112222121222212212221121211121221122111221112212122211222112111111111111111111111111", "positions_angstrom": [[9.808, 4.388, 6.009], [6.827, 3.411, 7.803], [9.425, 7.192, 11.917], [0.954, 9.727, 6.457], [6.502, 7.398, 5.461], [5.102, 6.886, 9.746], [2.971, 4.518, 9.187], [2.878, 5.903, 8.365], [8.425, 7.758, 9.74], [0.759, 0.532, 5.471], [5.803, 4.938, 6.013], [9.678, 7.114, 7.465], [4.928, 5.464, 12.233], [5.322, 9.487, 10.264], [9.866, 4.404, 7.624], [3.032, 8.349, 9.139], [9.061, 1.469, 12.098], [4.779, 7.23, 7.298], [6.358, 0.833, 6.445], [8.164, 0.253, 12.738], [8.28, 4.0, 5.615], [10.03, 7.358, 5.901], [0.396, 3.266, 5.516], [7.738, 0.859, 7.343], [6.288, 4.082, 10.374], [0.888, 8.255, 5.775], [6.811, 3.658, 6.207], [8.197, 8.033, 11.289], [9.033, 0.534, 9.57], [4.859, 0.7, 7.161], [0.02, 4.093, 9.116], [2.742, 5.578, 13.439], [3.898, 7.649, 11.864], [3.263, 0.778, 7.595], [5.799, 3.223, 9.092], [3.052, 4.92, 10.749], [3.914, 7.117, 8.641], [10.159, 9.804, 7.479], [5.216, 7.975, 10.946], [6.037, 6.415, 6.656], [4.265, 3.652, 8.622], [0.773, 0.577, 10.965], [5.772, 1.66, 9.656], [1.594, 3.732, 8.898], [3.325, 6.026, 11.967], [0.844, 1.93, 6.322], [7.196, 6.24, 7.815], [6.655, 10.052, 5.464], [10.175, 5.834, 5.335], [4.144, 0.71, 11.652], [10.363, 5.437, 10.045], [2.39, 1.992, 6.884], [1.537, 6.766, 11.687], [4.735, 0.498, 10.143], [7.415, 8.677, 5.858], [8.569, 10.263, 14.231], [9.953, 2.887, 10.057], [3.402, 0.742, 9.207], [9.21, 0.554, 7.99], [8.287, 7.394, 8.233], [9.892, 1.376, 10.686], [6.299, 2.237, 5.6], [8.869, 8.301, 5.214], [0.083, 6.069, 11.539], [10.222, 1.77, 7.521], [7.556, 5.106, 12.452], [6.595, 0.656, 12.646], [6.145, 4.498, 11.952], [7.6, 8.695, 7.5], [8.465, 9.54, 11.706], [2.43, 9.941, 7.125], [8.763, 5.12, 13.524], [8.452, 0.111, 18.983], [0.806, 4.272, 15.154], [6.579, 5.395, 21.14], [6.33, 9.085, 24.775], [2.783, 3.839, 14.549], [6.324, 4.279, 17.243], [2.832, 9.088, 24.777], [9.944, 0.145, 21.12], [10.401, 1.684, 15.764], [10.039, 9.473, 19.099], [4.574, 4.445, 15.147], [4.576, 6.683, 22.773], [2.317, 6.973, 16.204], [2.607, 2.497, 15.97], [4.575, 2.685, 24.349], [9.828, 6.646, 24.734], [1.078, 9.407, 22.964], [2.828, 3.833, 24.786], [4.265, 8.75, 18.202], [6.326, 1.392, 24.72], [3.365, 2.619, 13.145], [2.829, 0.022, 23.244], [1.071, 1.437, 22.764], [6.33, 0.023, 23.247], [4.574, 1.432, 22.763], [9.716, 7.926, 20.391], [9.83, 0.027, 23.25], [9.83, 9.09, 24.782], [9.786, 5.447, 21.15], [4.579, 9.405, 22.958], [8.079, 1.436, 22.768], [4.58, 7.939, 24.354], [1.145, 1.475, 20.624], [8.207, 1.286, 20.531], [1.076, 2.685, 24.354], [2.767, 4.205, 19.599], [6.323, 3.834, 24.777], [1.014, 6.732, 20.632], [8.051, 6.796, 20.693], [9.773, 4.163, 19.409], [8.081, 7.939, 24.354], [7.027, 8.485, 17.255], [6.327, 5.273, 23.253], [2.827, 5.274, 23.259], [6.453, 4.432, 19.373], [9.953, 2.651, 20.702], [1.079, 7.941, 24.359], [9.826, 1.394, 24.724], [2.365, 10.144, 16.546], [2.836, 0.246, 21.146], [0.086, 8.665, 17.4], [9.828, 5.276, 23.26], [8.082, 6.685, 22.772], [2.077, 8.414, 17.487], [2.696, 2.772, 21.011], [6.705, 8.173, 19.964], [8.079, 4.159, 22.967], [8.082, 9.408, 22.961], [2.672, 5.559, 21.076], [2.829, 6.646, 24.73], [1.346, 2.846, 18.844], [2.824, 1.392, 24.715], [1.078, 4.16, 22.972], [6.332, 6.643, 24.724], [2.274, 1.361, 17.536], [1.007, 0.332, 18.917], [4.574, 4.156, 22.962], [8.077, 2.687, 24.354], [9.826, 3.836, 24.786], [4.374, 1.494, 20.598], [4.789, 3.465, 19.866], [1.074, 6.688, 22.776], [3.806, 1.272, 18.692], [5.835, 7.963, 18.356], [10.184, 4.981, 12.7], [1.727, 8.119, 19.471], [6.653, 7.72, 11.69], [1.911, 7.596, 14.201], [4.917, 5.24, 16.717], [4.974, 1.606, 13.068], [1.696, 9.475, 10.141], [8.725, 6.278, 14.65], [5.474, 6.168, 18.7], [9.499, 3.813, 17.344], [8.264, 5.583, 19.108], [9.931, 3.328, 15.712], [8.664, 3.702, 14.418], [5.24, 6.904, 16.329], [7.813, 2.991, 19.518], [6.273, 0.719, 20.985], [5.964, 3.156, 12.894], [4.809, 0.93, 14.595], [3.482, 4.826, 17.73], [1.683, 10.264, 14.26], [8.61, 8.28, 14.611], [0.946, 5.336, 19.178]]}, "structure_after_r2SCAN": {"cell_angstrom": [10.5, 10.5, 30.0], "elements": "Si O O Si O O Si O O O O O O O O O O O Si Si O Si O O O O Si Si O O Si O O Si Si O Si O Si Si O O O O Si Si O O O O O O O Si Si O O O Si Si Si O O Si O O O Si O O O Si O O O O Hf O O O O Hf O O O O Hf O O O O O O Hf O Hf O O Hf O O O O Hf Hf Hf Hf Hf O Hf Hf Hf Hf O Hf Hf Hf O Hf O O O O Hf O Hf O O O O O O O O O O Hf O O Hf O Hf O O O Mo O O O Hg Mo Mo Hg O O O O Mo O O O O O O O Hg Hg O", "tags": "001001101000110110010000100110111011001001111000011011011100100101110101111211211112112222121222212212221121211121221122111221112212122211222112111111111111111111111111", "positions_angstrom": [[9.808, 4.388, 6.009], [6.827, 3.411, 7.803], [9.177, 6.983, 11.979], [0.954, 9.727, 6.457], [6.502, 7.398, 5.461], [5.131, 6.858, 9.716], [2.991, 4.531, 9.192], [2.878, 5.903, 8.365], [8.463, 7.806, 9.735], [0.759, 0.532, 5.471], [5.803, 4.938, 6.013], [9.678, 7.114, 7.465], [5.242, 5.299, 12.244], [5.352, 9.471, 10.136], [9.866, 4.404, 7.624], [3.043, 8.321, 9.213], [9.196, 1.427, 12.151], [4.779, 7.23, 7.298], [6.358, 0.833, 6.445], [8.374, 0.203, 12.815], [8.28, 4.0, 5.615], [10.03, 7.358, 5.901], [0.396, 3.266, 5.516], [7.738, 0.859, 7.343], [6.408, 3.982, 10.364], [0.888, 8.255, 5.775], [6.811, 3.658, 6.207], [8.193, 8.032, 11.292], [9.04, 0.558, 9.581], [4.859, 0.7, 7.161], [0.026, 4.126, 9.127], [2.896, 5.6, 13.27], [4.02, 7.54, 11.851], [3.263, 0.778, 7.595], [5.808, 3.204, 9.074], [3.145, 5.021, 10.74], [3.914, 7.117, 8.641], [10.159, 9.804, 7.479], [5.258, 7.996, 10.865], [6.037, 6.415, 6.656], [4.265, 3.652, 8.622], [0.83, 0.631, 10.87], [5.763, 1.642, 9.629], [1.605, 3.743, 8.974], [3.753, 5.908, 11.961], [0.844, 1.93, 6.322], [7.196, 6.24, 7.815], [6.655, 10.052, 5.464], [10.175, 5.834, 5.335], [4.257, 0.568, 11.669], [10.425, 5.488, 10.066], [2.39, 1.992, 6.884], [1.275, 7.091, 11.85], [4.749, 0.479, 10.112], [7.415, 8.677, 5.858], [8.919, 10.208, 14.295], [9.927, 2.935, 10.073], [3.394, 0.737, 9.216], [9.21, 0.554, 7.99], [8.287, 7.394, 8.233], [9.922, 1.409, 10.667], [6.299, 2.237, 5.6], [8.869, 8.301, 5.214], [0.004, 6.106, 11.577], [10.222, 1.77, 7.521], [7.766, 4.809, 12.509], [6.809, 0.469, 12.864], [6.383, 4.22, 11.972], [7.6, 8.695, 7.5], [8.671, 9.46, 11.816], [2.43, 9.941, 7.125], [8.931, 4.991, 13.582], [8.809, 0.73, 18.924], [1.207, 4.507, 15.172], [6.893, 6.043, 21.077], [6.69, 9.725, 24.743], [3.156, 3.952, 14.506], [6.589, 4.588, 17.243], [3.191, 9.728, 24.745], [10.29, 0.727, 21.063], [10.8, 2.122, 16.394], [10.337, 10.064, 19.134], [4.88, 4.791, 15.044], [4.936, 7.323, 22.74], [2.251, 7.628, 15.708], [3.184, 2.877, 16.069], [4.934, 3.325, 24.317], [10.188, 7.286, 24.702], [1.438, 10.047, 22.931], [3.188, 4.473, 24.754], [4.552, 9.134, 17.719], [6.686, 2.032, 24.687], [3.64, 2.567, 13.231], [3.188, 0.662, 23.211], [1.43, 2.077, 22.732], [6.69, 0.663, 23.214], [4.934, 2.072, 22.731], [10.082, 8.514, 20.37], [10.189, 0.667, 23.217], [10.19, 9.73, 24.749], [10.104, 6.079, 21.093], [4.939, 10.045, 22.926], [8.438, 2.076, 22.735], [4.94, 8.579, 24.321], [1.524, 2.034, 20.613], [8.555, 1.884, 20.515], [1.436, 3.325, 24.322], [3.149, 4.74, 19.584], [6.683, 4.474, 24.744], [1.373, 7.252, 20.579], [8.362, 7.427, 20.629], [10.042, 4.788, 19.443], [8.441, 8.579, 24.322], [7.361, 8.947, 16.779], [6.686, 5.913, 23.22], [3.187, 5.914, 23.227], [6.772, 5.018, 19.368], [10.333, 3.227, 20.625], [1.439, 8.581, 24.326], [10.186, 2.034, 24.692], [2.36, 10.581, 16.339], [3.194, 0.843, 21.119], [0.311, 9.156, 17.34], [10.188, 5.916, 23.228], [8.441, 7.325, 22.739], [2.381, 8.8, 17.298], [3.066, 3.359, 20.993], [7.069, 8.646, 19.47], [8.439, 4.799, 22.934], [8.442, 10.048, 22.929], [3.053, 6.159, 21.005], [3.188, 7.286, 24.698], [1.86, 3.284, 18.766], [3.184, 2.031, 24.682], [1.437, 4.8, 22.939], [6.691, 7.283, 24.692], [2.657, 1.784, 17.596], [1.406, 0.772, 18.934], [4.934, 4.796, 22.929], [8.436, 3.327, 24.321], [10.186, 4.476, 24.754], [4.762, 2.034, 20.578], [5.136, 3.968, 19.773], [1.434, 7.328, 22.744], [4.199, 1.632, 18.693], [6.16, 8.382, 17.902], [10.343, 4.96, 12.732], [2.073, 8.514, 19.236], [6.647, 7.809, 11.678], [1.609, 7.502, 13.842], [5.262, 5.562, 16.626], [5.087, 1.361, 13.144], [1.696, 9.498, 10.102], [8.775, 6.13, 14.721], [5.757, 6.643, 18.506], [9.838, 4.586, 17.336], [8.548, 6.194, 19.067], [10.312, 3.714, 15.891], [9.044, 3.638, 14.552], [5.662, 7.215, 16.12], [8.143, 3.6, 19.537], [6.654, 1.288, 20.977], [6.146, 2.9, 12.877], [4.812, 0.606, 14.615], [3.756, 5.37, 17.568], [0.331, 10.549, 15.338], [8.517, 8.167, 14.863], [1.3, 5.794, 19.177]]}, "run_times": ["melt and quench of 2 cells with the learned potential PET-MAD, 64 runs (168 atoms): 3,523 to 6,731 s each on 4 vCPUs (AMD EPYC, Intel Xeon).", "r²SCAN relaxation, 121 runs (168 atoms): 166 to 1,417 s each on 16 vCPUs (AMD EPYC, Intel Xeon).", "HSE06 single point, 3 runs (168 atoms): 482 to 1,076 s each on 16 vCPUs (AMD EPYC, Intel Xeon)."]}